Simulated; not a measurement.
{"formula": "CaMg2As2", "space_group": "P-3m1", "property": "Seebeck coefficient against doping and temperature", "of": {"carriers": "electrons"}, "method": {"name": "Boltzmann equation at a constant relaxation time, on r²SCAN's bands with spin–orbit coupling", "program": "The DFT code and BoltzTraP2 26.3.1"}, "notes": ["BoltzTraP2 interpolated the bands from 440 k-points that symmetry leaves distinct, and misses further points near the edges by about 1 meV.", "Each mass is that of one parabolic band with as many electrons and the same conductivity or Seebeck coefficient.", "The values without an axis are for grains of all orientations side by side.", "While one sign of carrier conducts, the coefficient depends on how the relaxation time changes with energy, and not on its length. The second set of values has scattering in proportion to the density of states, which in doped crystals missed measurements by more, nearly always falling short, and sometimes had the wrong sign.", "The highest power factor is sought among the dopings of 10¹⁷ to 10²¹ per cm³ that give the coefficient the carriers' own sign, and leave the Fermi level within 0.5 eV of the gap.", "Doping only moves the Fermi level in the static crystal's bands, which is crude at 10²¹ per cm³. Phonon drag and polarons are left out, and whether the crystal can be so doped or so heated isn't calculated.", "The remaining notes are on the crystal's structure and ground state.", "The gap in r²SCAN is typically 20 to 30% too narrow, by our tests."], "caution": "Some of these results are doubtful; see the notes after them.", "structure": {"cell": {"a": 4.347, "c": 7.117}, "sites": [["Ca", "1a", 0, 0, 0], ["Mg", "2d", "1/3", "2/3", 0.3662], ["As", "2d", "1/3", "2/3", 0.7492]], "relaxed_in": "r²SCAN", "starting_structure": "a measured one from the Crystallography Open Database"}, "values": {"net_doping_per_cm3": [1e+18, 1e+19, 1e+20, 1e+21], "seebeck_coefficient_microvolt_per_K": {"300 K": [-556, -358, -172, -42], "600 K": [-640, -442, -247, -80], "900 K": [-686, -488, -291, -110]}, "seebeck_coefficient_with_scattering_by_density_of_states_microvolt_per_K": {"300 K": [-506, -311, -137, -30], "600 K": [-600, -403, -212, -59], "900 K": [-650, -452, -257, -84]}, "seebeck_coefficient_by_axis_microvolt_per_K": {"a": {"300 K": [-554, -357, -171, -41], "600 K": [-638, -440, -245, -78], "900 K": [-684, -486, -289, -109]}, "c": {"300 K": [-572, -375, -193, -57], "600 K": [-671, -473, -278, -96], "900 K": [-713, -515, -317, -119]}}, "conductivity_over_relaxation_time_1e18_per_ohm_m_s": {"300 K": [0.069, 0.69, 6.8, 63], "600 K": [0.067, 0.67, 6.6, 62], "900 K": [0.065, 0.65, 6.4, 60]}, "conductivity_over_relaxation_time_by_axis_1e18_per_ohm_m_s": {"a": {"300 K": [0.098, 0.97, 9.6, 86], "600 K": [0.093, 0.93, 9.2, 84], "900 K": [0.089, 0.89, 8.8, 82]}, "c": {"300 K": [0.012, 0.12, 1.2, 19], "600 K": [0.014, 0.14, 1.5, 19], "900 K": [0.016, 0.16, 1.6, 18]}}, "undoped_seebeck_coefficient_microvolt_per_K": {"900 K": -296}, "undoped_seebeck_coefficient_with_scattering_by_density_of_states_microvolt_per_K": {"900 K": 249}, "undoped_seebeck_coefficient_by_axis_microvolt_per_K": {"a": {"900 K": -577}, "c": {"900 K": 589}}, "undoped_conductivity_over_relaxation_time_1e18_per_ohm_m_s": {"900 K": 0.00046}, "undoped_conductivity_over_relaxation_time_by_axis_1e18_per_ohm_m_s": {"a": {"900 K": 0.00053}, "c": {"900 K": 0.00033}}, "undoped_carriers_of_each_sign_per_cm3": {"900 K": 4500000000000000.0}, "fermi_level_above_the_conduction_band_bottom_eV": {"300 K": [-0.1, -0.04, 0.03, 0.22], "600 K": [-0.26, -0.14, -0.01, 0.22], "900 K": [-0.43, -0.26, -0.07, 0.2]}, "conductivity_mass_in_electron_masses": {"300 K": [0.41, 0.41, 0.41, 0.44], "600 K": [0.42, 0.42, 0.43, 0.45], "900 K": [0.44, 0.44, 0.44, 0.47]}, "seebeck_mass_in_electron_masses": {"300 K": [1.6, 1.6, 1.6, 1.4], "600 K": [1.6, 1.6, 1.5, 1.4], "900 K": [1.5, 1.5, 1.5, 1.4]}, "highest_power_factor_over_relaxation_time_1e10_W_per_m_K2_s": {"300 K": 21, "600 K": 51, "900 K": 81}, "doping_at_that_power_factor_per_cm3": {"300 K": 2e+20, "600 K": 3e+20, "900 K": 5e+20}, "seebeck_coefficient_at_that_power_factor_microvolt_per_K": {"300 K": -142, "600 K": -151, "900 K": -158}, "gap_of_these_bands_eV": 1.61}, "ground_state": {"method": "r²SCAN", "program": "dft", "energy_above_hull_meV_per_atom": 0, "magnetic_order": "none"}, "notes_on_the_results": {"notes": ["The bands have a gap of 1.61 eV, against a gap of 1.67 eV without spin–orbit coupling.", "Within 0.3 eV of their bottom, the conduction bands have minima at M (3 valleys). Valleys with a barrier of under 15 meV between them count as one.", "The undoped values hang on the gap, and the coefficient above all on the assumption that electrons and holes have the same relaxation time. At 900 K the two sets disagree even in its sign, so the bands alone don't settle it. At 900 K they hold only for a perfect crystal, since a real one's defects can outnumber so few carriers. At 900 K the coefficient can be tens of μV/K off, since the sums count no state over 18 kT from the Fermi level. At 300 and 600 K the gap is too wide for the sums to give them."], "on_the_method": {"known_error": "In our only tests with gaps over 1 eV in r²SCAN, on three oxides and TiCoSb, whose gaps reach 2.2 eV, it fell short of all 14 measured coefficients, typically by a third."}}, "run_times": {"this_property": ["r²SCAN+SOC single point with band energies, 3 runs (5 atoms, 108 k-points): from 8 s (bands at 54 k-points) to 17 s (bands at 252 k-points) on 16 vCPUs (AMD EPYC), summing to 40 s.", "BoltzTraP2, band interpolation and Boltzmann transport (5 atoms, 7 bands, 440 irreducible k-points): 6 s on 4 vCPUs (AMD EPYC).", "BoltzTraP2, band interpolation and search for valleys (5 atoms, 7 bands, 440 irreducible k-points): 4 s on 4 vCPUs (AMD EPYC).", "Together these used 11 vCPU-minutes."]}}